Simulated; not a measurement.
{"formula": "Pa2BeB10", "space_group": "Pbam", "property": "electric field gradients and quadrupole couplings", "method": {"name": "r²SCAN", "program": "dft", "known_error": "In our tests on 74 crystals, 83 quadrupole couplings of various elements lay typically 10% from the measured ones, and within 25% four times in five, though small ones can be far off."}, "notes": ["The gradients are for atoms at rest. Vzz is the tensor's principal value of largest size. A coupling is the size of eQVzz/h, for the isotope's tabulated quadrupole moment Q (Stone, IAEA, INDC(NDS)-0833, 2021). A site's number counts its element's sites in the structure's order.", "Spin–orbit coupling is left out, which can move the gradients at and beside Pa. In our tests it moved some heavy elements' by next to nothing, and Bi's in Bi₂Se₃ by over half.", "The remaining notes are on the crystal's structure and ground state.", "Few compounds of Pa have been made, so a missing competing phase is likelier than usual.", "DFT can miss strong correlation in the 5f bands of protactinium, so the real states at the Fermi level may be quite different."], "caution": "Some of these results are doubtful; see the notes after them.", "values": {"sites": {"Pa": {"Vzz_1e21_V_per_m2": null}, "Be": {"Vzz_1e21_V_per_m2": 0.11, "asymmetry": 0.09, "isotope": "9Be", "quadrupole_coupling_size_MHz": 0.141, "highest_NQR_line_MHz": 0.071}, "B1": {"Vzz_1e21_V_per_m2": -0.58, "asymmetry": 0.44, "Vzz_axis": "towards a neighbouring B", "isotope": "11B", "quadrupole_coupling_size_MHz": 0.568, "highest_NQR_line_MHz": 0.293}, "B2": {"Vzz_1e21_V_per_m2": -0.64, "asymmetry": 0.66, "Vzz_axis": "towards a neighbouring B", "isotope": "11B", "quadrupole_coupling_size_MHz": 0.627, "highest_NQR_line_MHz": 0.335}, "B3": {"Vzz_1e21_V_per_m2": -0.54, "asymmetry": 0.04, "Vzz_axis": "towards a neighbouring B", "isotope": "11B", "quadrupole_coupling_size_MHz": 0.531, "highest_NQR_line_MHz": 0.266}, "B4": {"Vzz_1e21_V_per_m2": -0.7, "asymmetry": 0.58, "Vzz_axis": "along c (towards a neighbouring B)", "isotope": "11B", "quadrupole_coupling_size_MHz": 0.689, "highest_NQR_line_MHz": 0.363}}}, "structure": {"cell": {"a": 5.486, "b": 10.871, "c": 4.094}, "sites": [["Pa", "4g", 0.1972, 0.3654, 0], ["Be", "2b", 0, 0, 0.5], ["B", "4h", 0.0241, 0.1852, 0.5], ["B", "4h", 0.1303, 0.5368, 0.5], ["B", "4h", 0.1602, 0.6971, 0.5], ["B", "8i", 0.1966, 0.111, 0.1982]], "relaxed_in": "r²SCAN", "starting_structure": "a calculated one from the Alexandria database"}, "ground_state": {"method": "r²SCAN", "program": "dft", "energy_above_hull_meV_per_atom": 0, "magnetic_order": "none"}, "notes_on_the_results": {"notes": ["In 10²¹ V/m², Vzz comes out as −4.66 (asymmetry 0.54) at Pa. That isn't given as a value, since the f shell may be partly filled, and this calculation can't be relied on for which of its orbitals are filled.", "By Löwdin's projections, B1's p orbital along the axis of Vzz holds 0.87 electrons, and the two across it 0.81 each on average; B2's p orbital along the axis of Vzz holds 0.86 electrons, and the two across it 0.81 each on average; B4's p orbital along the axis of Vzz holds 0.87 electrons, and the two across it 0.81 each on average. These counts move charge from anions to cations, so they compare only between sites with like neighbours, and to about 0.03 electron. In our tests an imbalance of under 0.2 electron followed the gradient poorly.", "At Be, a coarser mesh of k-points may change the gradient by up to a quarter, or by 0.04 × 10²¹ V/m² where it is small."]}, "run_times": {"this_property": ["r²SCAN single point with electric field gradients, 2 runs (26 atoms): 19 s (216 k-points) and 37 s (420 k-points) on 16 vCPUs (Intel Xeon).", "r²SCAN single point (26 atoms, 378 k-points): 51 s on 16 vCPUs (Intel Xeon).", "Together these used 29 vCPU-minutes."]}}